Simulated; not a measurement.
{"formula": "Ti3NbFe", "space_group": "C2/m", "property": "altermagnetism and spin splitting", "method": {"name": "r²SCAN", "program": "dft", "known_error": "Its classing of a given order agreed with a second analysis for all 137 antiferromagnets in our tests, so it is as sure as the calculated order and structure."}, "notes": ["The remaining notes are on the crystal's structure and ground state.", "r²SCAN puts the magnetic metals Cr, Fe and Co too low in energy beside many of their compounds, so one that has been made can seem unstable, most of all where that element is among its competing phases.", "r²SCAN can give a metal moments that are too large, or that the real one lacks, and can choose the wrong order."], "structure": {"cell": {"a": 12.592, "b": 5.382, "c": 4.98, "beta": 108.1}, "sites": [["Ti", "4i", 0.202, 0, 0.4248], ["Ti", "8j", 0.1392, 0.2536, 0.863], ["Nb", "4i", 0.4311, 0, 0.6901], ["Fe", "2a", 0, 0, 0], ["Fe", "2c", 0, 0, 0.5]], "relaxed_in": "r²SCAN", "starting_structure": "a calculated one from the Alexandria database"}, "values": {"is_altermagnet": false, "largest_spin_moment_within_a_sphere_μB": 1.71}, "ground_state": {"method": "r²SCAN", "program": "dft", "energy_above_hull_meV_per_atom": 92, "magnetic_order": "antiferromagnetic"}, "notes_on_the_results": {"notes": ["In the calculated order, spins are parallel out to 5.93 Å, and opposed in all of the Fe1–Fe2 pairs at 6.58 Å and in all of the Fe1–Fe1 pairs at 6.85 Å. An element's sites are numbered as they come in the structure. The real crystal's pattern can be another.", "It isn't an altermagnet, since a translation takes one spin's atoms to the other's, which makes the two spins' bands the same at every k-point. None of the orders that were searched is one."]}}